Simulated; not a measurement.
{"material": "amorphous Sb₃₀Ge₆Se₅₇Te₇", "family": "selector and phase-change alloys", "design": {"base": "Se", "second": "Te", "second_percent": 7, "third": "Sb", "third_percent": 30, "fourth": "Ge", "fourth_percent": 6}, "nominal_atomic_percent": {"Ge": 6.0, "Sb": 30.0, "Se": 57.0, "Te": 7.0}, "method": "One cell of this glass, which learned potentials quenched from the melt and DFT then relaxed. One cell's values scatter about the glass's. The melts were cooled under a load, which was chosen to bring six trial glasses near their measured densities. So fast a quench leaves more disorder than a real glass has, and the composition may really crystallise or unmix. The cells were relaxed in r²SCAN+rVV10 at one k-point, without spin, first by VASP and then more tightly by our DFT code, which moved this cell's atoms by up to 1.38 Å. The density, the neighbours, the spectrum and HSE06's levels are our DFT code's, of the cells as it left them. The moduli, the formation energy and any dielectric constant are VASP's, of the cells as VASP had left them. A cell counts as relaxed if no force is over 0.15 eV/Å. A learned potential proposes how the ions follow a strain or a field, and directions in which it slides are pinned. That can leave one cell's modulus a fifth too high. The moduli are Voigt's averages, an upper bound. Neighbours are counted within 0.4 Å of the sum of their covalent radii but not across four-membered rings, and their means are over the atoms. The mean bond length averages each kind of bond's median. The formation energy is from the elements' crystals and molecules, whose runs had their own cutoff and k-meshes, with no correction. The electrons' responses are plain r²SCAN's. The spectrum is our DFT code's, of independent electrons on a 2×2×2 mesh, with the empty bands raised by HSE06's shift. Tauc's line is fitted where α is 100,000 to 400,000 per cm. The index is at 1550 nm, from that spectrum alone. The index leaves out the defects' absorption, below the Tauc gap or under 0.25 eV in r²SCAN. From that cut up to the foot of the range of Tauc's fit, or to 0.2 eV above the cut if that is higher, ε₂ is capped by a curve of Tauc's form, (1 − cut/E)², which is scaled to meet the spectrum there, so that ε₂ falls to zero with no step. That shape is a choice. The cut, and the share of ε₂ that the cap keeps, are the whole glass's. A nearly gapless cell's index can be a fifth from the others'. In plain r²SCAN this cell's gap is 0.37 eV at Γ, but 0.21 eV on the spectrum's mesh, so a gap at Γ overstates its band gap.", "check_against_measurements": {"summary": "Against measurements on chalcogenide films and glasses, this method's mean error, and its root-mean-square error in a change, were: density 3% low and 4% (32 cases, and 1 with no value); Young's modulus 14% low and 20% (32 cases); index 7% high and 11% (18 cases); dielectric constant κ 4% high and 24% (8 cases, and 2 with no value); Tauc gap 22% low and 29% (27 cases). Over amorphous materials of all sorts, they were 1% high and 2% for 50 bond lengths, and 1% high and 13% for 53 coordination numbers. Between like materials the Tauc gap did no better than predicting no change. There were too few cases to judge dielectric constant κ. No formation energy or thermal conductivity was compared. The check didn't have the cap on the spectrum, or our DFT code's relaxation, spectra and levels, so the errors with those are untested.", "properties": {"density": {"bar": "met", "least_change_taken_as_resolved": "10%"}, "Young's modulus": {"bar": "missed, with an error in a change of 20%, against a bar of 13% and 44% for predicting no change", "least_change_taken_as_resolved": "22%"}, "refractive index": {"bar": "missed, with an error in a change of 11%, against a bar of 3.5% and 22% for predicting no change", "least_change_taken_as_resolved": "13%"}, "mean bond length": {"bar": "missed, with an error in a change of 2.7% among films, against a bar of 2% and 22% for predicting no change", "least_change_taken_as_resolved": "4%"}, "mean coordination number": {"bar": "missed, with an error in a change of 13% (15% among films), against a bar of 10% and 69% for predicting no change", "least_change_taken_as_resolved": "17%"}}, "failed": {"Tauc gap, between like materials": "an error in a change of 29%, against a bar of 9% and 24% for predicting no change"}}, "atoms_in_the_cell": {"Ge": 6, "Sb": 30, "Se": 57, "Te": 7}, "density_g_per_cm3": 5.138, "youngs_modulus_gpa": null, "mean_coordination": 2.5, "mean_bond_length_angstrom": 2.603, "formation_energy_ev_per_atom": -0.171, "refractive_index": 3.135, "tauc_gap_ev": 1.372, "bulk_modulus_gpa": null, "shear_modulus_gpa": null, "hse06_gap_between_levels_at_gamma_ev": 0.669, "failures": ["It gave no response to a field. As VASP had left it, its gap in r²SCAN is under 0.25 eV, which is too narrow for a finite field."], "structure_from_the_learned_potential": {"cubic_cell_side_angstrom": 14.526, "positions_angstrom": {"Ge": [[13.861, 13.067, 3.714], [1.799, 4.143, 2.939], [12.044, 8.578, 1.662], [11.639, 13.158, 10.933], [8.181, 2.749, 4.328], [7.642, 10.096, 6.965]], "Sb": [[1.561, 0.005, 1.243], [2.215, 4.125, 13.813], [1.771, 9.467, 8.897], [7.085, 13.813, 5.666], [11.686, 1.903, 12.74], [14.038, 6.324, 10.059], [12.381, 9.874, 10.341], [10.95, 12.944, 5.532], [4.041, 8.277, 1.001], [7.866, 8.834, 10.47], [4.502, 1.414, 12.295], [8.038, 4.916, 10.959], [0.732, 7.005, 6.223], [3.564, 9.399, 4.855], [4.269, 0.833, 3.963], [3.448, 12.678, 8.452], [7.145, 7.82, 3.621], [8.219, 7.062, 14.243], [0.434, 2.378, 10.056], [7.408, 2.726, 7.651], [7.606, 13.772, 11.128], [0.047, 13.926, 7.751], [4.061, 12.175, 14.066], [10.366, 11.907, 0.888], [0.306, 8.692, 13.056], [11.934, 1.345, 1.991], [8.089, 3.258, 0.547], [0.525, 3.001, 6.02], [12.812, 5.355, 2.584], [3.817, 4.683, 10.159]], "Se": [[9.867, 9.535, 1.873], [13.509, 10.1, 0.764], [7.306, 12.234, 7.866], [12.315, 7.609, 3.86], [9.411, 1.636, 5.992], [0.704, 5.972, 1.913], [9.603, 6.949, 10.3], [6.767, 1.312, 3.059], [13.26, 14.329, 12.253], [1.095, 4.415, 8.442], [1.827, 11.37, 6.876], [6.137, 5.043, 8.911], [1.138, 8.698, 4.298], [4.057, 10.537, 9.78], [13.682, 8.337, 7.904], [9.596, 4.592, 13.432], [6.448, 8.403, 8.202], [3.341, 10.351, 2.288], [11.854, 6.502, 0.479], [12.371, 12.272, 8.864], [12.571, 7.641, 12.062], [1.727, 7.267, 11.042], [4.73, 7.088, 4.122], [10.756, 11.207, 11.986], [9.604, 3.723, 2.673], [5.555, 0.977, 6.928], [9.85, 9.198, 7.173], [13.224, 2.763, 0.209], [1.658, 13.113, 3.565], [6.608, 8.952, 1.167], [1.908, 1.635, 13.138], [2.602, 4.443, 5.149], [13.048, 1.443, 8.494], [0.057, 10.745, 11.456], [7.002, 1.691, 10.675], [2.988, 7.618, 7.39], [6.975, 10.234, 4.691], [4.829, 12.926, 4.715], [6.497, 7.307, 12.145], [13.677, 4.046, 11.619], [4.567, 4.631, 12.707], [3.629, 3.835, 1.498], [7.415, 14.276, 13.662], [13.139, 13.538, 1.479], [1.995, 1.042, 6.723], [3.65, 2.09, 9.901], [6.676, 5.494, 1.026], [0.373, 2.309, 3.262], [9.986, 0.244, 10.548], [4.184, 0.148, 1.367], [4.402, 13.364, 11.663], [10.217, 0.746, 0.136], [1.525, 12.506, 14.115], [1.476, 13.602, 9.921], [12.838, 0.207, 5.122], [9.802, 3.383, 9.584], [6.931, 4.348, 5.533]], "Te": [[8.681, 6.875, 6.731], [3.664, 9.537, 12.997], [12.809, 10.972, 4.779], [11.007, 5.477, 6.02], [9.495, 13.408, 3.154], [11.731, 4.627, 8.521], [7.545, 11.912, 0.052]]}}, "structure_relaxed_by_dft": {"cubic_cell_side_angstrom": 14.526, "positions_angstrom": {"Ge": [[13.967, 13.104, 3.735], [2.093, 4.057, 3.013], [12.083, 8.37, 1.78], [11.696, 13.156, 11.13], [8.105, 3.021, 3.815], [7.849, 10.326, 6.971]], "Sb": [[1.664, 14.408, 1.204], [1.835, 3.868, 13.999], [1.651, 9.903, 8.886], [7.205, 14.111, 5.719], [11.925, 1.979, 12.814], [13.841, 6.245, 9.951], [12.28, 9.828, 10.464], [11.095, 13.043, 5.625], [4.027, 7.959, 1.215], [8.432, 8.363, 10.115], [4.485, 1.455, 12.319], [7.0, 4.731, 11.016], [0.606, 7.308, 6.151], [3.537, 9.618, 5.086], [4.5, 0.932, 3.645], [3.746, 13.009, 9.141], [7.113, 7.95, 3.721], [8.417, 6.876, 14.081], [0.55, 2.356, 9.847], [7.193, 3.542, 6.973], [7.868, 13.359, 11.35], [0.303, 13.678, 7.805], [3.991, 11.543, 14.52], [10.4, 11.728, 1.013], [0.026, 8.326, 13.292], [11.819, 1.219, 2.015], [8.181, 3.189, 0.149], [0.758, 2.962, 5.93], [13.067, 5.238, 2.759], [3.101, 4.974, 10.375]], "Se": [[9.946, 9.378, 2.086], [13.516, 9.877, 0.723], [7.426, 12.486, 7.865], [12.582, 7.528, 3.975], [9.261, 2.382, 5.801], [0.957, 5.944, 2.122], [8.736, 5.861, 9.436], [6.964, 1.258, 2.707], [13.411, 14.395, 12.237], [1.295, 4.477, 8.359], [1.933, 11.814, 6.937], [5.201, 5.714, 9.164], [1.153, 9.002, 4.266], [4.032, 10.558, 9.882], [13.591, 8.509, 7.858], [9.479, 4.617, 12.915], [6.623, 8.747, 8.281], [3.19, 10.205, 2.177], [12.014, 6.279, 0.632], [12.407, 12.209, 9.079], [12.362, 7.357, 11.987], [1.644, 7.32, 10.682], [4.664, 7.34, 4.36], [10.759, 11.211, 12.177], [9.695, 3.799, 2.224], [5.65, 1.448, 6.716], [10.174, 9.701, 7.165], [13.308, 2.754, 0.381], [1.761, 13.068, 3.558], [6.557, 8.781, 1.247], [1.93, 1.439, 13.069], [2.857, 4.353, 5.229], [12.781, 2.109, 8.461], [14.5, 10.418, 11.715], [6.592, 0.85, 10.236], [2.888, 8.08, 7.337], [7.077, 10.399, 4.717], [5.008, 13.16, 4.76], [6.82, 7.606, 12.052], [14.312, 4.094, 11.674], [3.92, 4.991, 12.846], [3.722, 3.565, 1.422], [7.365, 14.062, 13.796], [13.224, 13.554, 1.508], [2.082, 1.044, 6.998], [3.668, 2.346, 9.999], [6.614, 5.324, 0.525], [0.609, 2.236, 3.322], [10.027, 0.238, 10.762], [4.29, 14.363, 1.245], [4.597, 13.421, 11.682], [10.335, 0.69, 14.475], [1.595, 12.348, 14.131], [1.4, 13.472, 10.147], [12.996, 0.276, 5.144], [8.139, 2.584, 9.679], [6.597, 4.639, 4.513]], "Te": [[9.523, 7.228, 6.375], [3.409, 9.075, 13.174], [12.907, 11.042, 4.886], [11.522, 5.475, 6.539], [9.627, 13.401, 3.229], [11.236, 4.061, 9.047], [7.611, 11.727, 0.242]]}}, "structure_as_vasp_had_left_it": {"cubic_cell_side_angstrom": 14.492, "positions_angstrom": {"Ge": [[13.804, 13.148, 3.739], [1.999, 4.094, 2.903], [12.038, 8.44, 1.723], [11.563, 12.901, 11.097], [8.161, 2.849, 4.19], [7.666, 10.093, 6.939]], "Sb": [[1.607, 14.424, 1.297], [2.159, 4.067, 13.842], [1.502, 9.376, 8.882], [7.084, 13.808, 5.685], [11.838, 1.85, 12.66], [14.101, 6.102, 10.02], [12.252, 9.532, 10.466], [10.889, 13.056, 5.511], [3.982, 8.323, 1.131], [7.993, 8.752, 10.22], [4.425, 1.336, 12.342], [7.687, 4.876, 11.019], [0.572, 7.242, 5.872], [3.611, 9.56, 4.869], [4.337, 0.902, 3.955], [3.403, 12.713, 8.708], [7.198, 7.884, 3.539], [8.251, 7.183, 14.082], [0.75, 2.231, 9.555], [7.256, 2.988, 7.422], [7.536, 13.663, 11.213], [14.394, 13.496, 7.867], [4.099, 12.063, 14.033], [10.389, 11.863, 0.831], [0.274, 8.478, 13.194], [11.826, 1.369, 1.942], [8.1, 3.34, 0.44], [0.593, 3.144, 5.869], [12.919, 5.289, 2.793], [3.612, 4.677, 10.2]], "Se": [[9.915, 9.511, 1.927], [13.577, 9.9, 0.74], [7.275, 12.237, 7.87], [12.408, 7.599, 3.972], [9.329, 1.851, 5.991], [0.809, 5.945, 2.002], [9.504, 6.646, 10.212], [6.775, 1.373, 2.948], [13.254, 14.105, 12.285], [1.296, 4.453, 8.209], [1.554, 11.646, 6.952], [5.774, 5.208, 8.874], [1.213, 8.997, 4.071], [3.867, 10.384, 9.68], [13.595, 8.42, 7.704], [9.521, 4.672, 13.226], [6.417, 8.407, 8.098], [3.627, 10.553, 2.282], [11.81, 6.308, 0.686], [12.215, 11.968, 8.99], [12.611, 7.317, 12.117], [1.817, 7.348, 10.696], [4.751, 7.266, 4.171], [10.673, 10.904, 12.11], [9.649, 3.764, 2.556], [5.508, 1.064, 6.803], [9.883, 9.255, 7.327], [13.224, 2.8, 0.203], [1.641, 13.127, 3.679], [6.587, 8.957, 1.118], [1.802, 1.537, 13.217], [2.76, 4.407, 5.122], [12.621, 2.12, 8.293], [14.483, 10.49, 11.5], [6.838, 1.586, 10.565], [2.806, 7.786, 7.176], [7.134, 10.3, 4.635], [4.851, 12.951, 4.675], [6.504, 7.472, 12.024], [0.101, 4.042, 11.572], [4.492, 4.571, 12.699], [3.793, 3.777, 1.468], [7.243, 14.262, 13.724], [13.178, 13.588, 1.473], [1.74, 1.116, 6.992], [3.563, 2.009, 9.922], [6.741, 5.587, 0.927], [0.621, 2.181, 3.154], [9.987, 0.091, 10.725], [4.198, 0.069, 1.379], [4.386, 13.281, 11.566], [10.23, 0.786, 14.449], [1.557, 12.358, 14.156], [1.287, 13.466, 10.067], [12.786, 0.331, 5.137], [9.248, 3.037, 9.735], [6.892, 4.541, 5.255]], "Te": [[8.944, 6.845, 6.557], [3.565, 9.451, 13.003], [12.754, 11.045, 4.812], [11.234, 5.42, 6.261], [9.545, 13.481, 3.055], [11.444, 4.223, 8.93], [7.553, 11.895, 0.123]]}}, "notes_on_the_results": {"why_null": "Values of youngs_modulus_gpa, bulk_modulus_gpa and shear_modulus_gpa that aren't known to be sound are left out."}, "run_times": ["melt and quench on a learned NEP in LAMMPS, and an anneal on PET-MAD-S 1.6, 6 runs (100 atoms): 987 to 1,271 s each on 4 vCPUs (AMD EPYC).", "r²SCAN+rVV10 relaxation in our DFT code, 6 runs (100 atoms): 98 to 522 s each on 8 vCPUs (AMD EPYC, Intel Xeon).", "r²SCAN optical spectrum and HSE06 levels in our DFT code, 6 runs (100 atoms): 126 to 165 s each on 16 vCPUs (AMD EPYC)."]}